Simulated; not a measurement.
{"formula": "AgVP2S6", "space_group": "P2/c", "property": "surface energy and band edges", "of": {"face": "(1 0 0)", "termination": "S, with 2 S at 0.31 Å beneath it as cut"}, "method": {"name": "r²SCAN+rVV10 on a slab, with HSE06 for the band edges that are marked so", "program": "dft", "known_error": "Magnets with a gap are untested, and on ten faces of other crystals ionisation energies were on average 0.8 eV too low in r²SCAN and 0.4 eV off in HSE06, and up to 1.7 and 1.1 too low."}, "notes": ["The slab was started in the crystal's magnetic order, and no other was tried at the face.", "Layers, chains or molecules can stay where the learned potential left them, with forces under the limit, so the outer atoms' moves are unsure.", "The moments are sizes, for each element's outermost atoms, however deep those lie. Each is within a sphere whose radius is about 0.4 of its atom's shortest bond, so a change in that bond at the face changes the value by that alone.", "The cut breaks no bond between nearest neighbours.", "The slab's atoms weren't shaken in DFT, so any distortion that orders the orbitals at the face may have been missed. In our tests with a U on six faces whose ions have a choice of orbitals, shaking lowered two surface energies, by 12 and 23%.", "The slab is bare and stoichiometric. A learned potential (PET-OMat) chose its cut and starting positions, from which r²SCAN+rVV10 relaxed it, with its middle held. A reconstruction may have been missed.", "The remaining notes are on the crystal's structure and ground state.", "Without a U, the gap in r²SCAN+rVV10 of a compound with moments on an open d shell can be several times too narrow.", "r²SCAN+rVV10 can choose the wrong magnetic order, or give one to a crystal that really has none."], "caution": "The crystal's structure or ground state is in some doubt; see the notes after the results.", "structure": {"cell": {"a": 6.768, "b": 10.647, "c": 5.929, "beta": 106.64}, "sites": [["Ag", "2e", 0, 0.0642, 0.25], ["V", "2e", 0, 0.4183, 0.25], ["P", "4g", 0.1705, 0.2529, 0.8004], ["S", "4g", 0.2284, 0.421, 0.9911], ["S", "4g", 0.2402, 0.2694, 0.4883], ["S", "4g", 0.2826, 0.1023, 0.9852]], "relaxed_in": "r²SCAN+rVV10", "starting_structure": "a measured one from the Crystallography Open Database", "slab": {"atoms": 60, "thickness_A": 19.5, "surface_cell": {"a": 5.93, "b": 10.65, "gamma": 90.0}}}, "values": {"surface_energy_J_per_m2": 0.14, "cleavage_energy_meV_per_A2": 17.7, "ionisation_energy_eV": 6.11, "electron_affinity_eV": 5.66, "ionisation_energy_hse06_eV": 6.56, "electron_affinity_hse06_eV": 5.03, "gap_at_face_eV": 0.45, "tensile_surface_stress_averaged_over_directions_N_per_m": 0.0, "outer_atoms_move_out_from_slab_middle_A": {"S": 0.04}, "moment_within_spheres_of_topmost_atoms_μB": {"V": 1.63}, "their_moment_within_spheres_in_the_crystal_μB": {"V": 1.63}}, "ground_state": {"method": "r²SCAN+rVV10", "program": "dft", "energy_above_hull_meV_per_atom": 0, "magnetic_order": "antiferromagnetic"}, "notes_on_the_results": {"notes": ["The remaining notes are on the crystal's structure and ground state.", "Against the structure on which the magnetic orders were first compared, the lowest one's relaxation strains the crystal by up to 1.6% and shifts atoms by up to 0.13 Å."]}, "run_times": {"this_property": ["The learned potential PET-OMat, first guess at the structure, which DFT may not use (20 atoms): 9 s on 4 vCPUs (AMD EPYC).", "The learned potential PET-OMat, screening and relaxations of candidate slabs, 4 runs: from 83 s (at most 96 atoms, 1 face) to 8.8 min (at most 96 atoms, 14 faces) on 16 vCPUs (AMD EPYC), summing to 18 min.", "r²SCAN+rVV10 relaxation in a fixed cell, 6 runs (spin-polarised, cell with vacuum): from 79 s (40 atoms, 12 k-points, 5 steps) to 2.1 min (60 atoms, 8 k-points, 5 steps) on 16 vCPUs (AMD EPYC), summing to 10 min.", "r²SCAN+rVV10 single point, 12 runs (spin-polarised): from 27 s (40 atoms, 6 k-points, cell with vacuum) to 2.2 min (60 atoms, 15 k-points, cell with vacuum) on 16 vCPUs (AMD EPYC), summing to 11 min.", "r²SCAN+rVV10 single point with band energies, 5 runs (spin-polarised): from 18 s (20 atoms, 18 k-points, bands at 1 k-point) to 4.1 min (60 atoms, 15 k-points, bands at 22 k-points, cell with vacuum) on 16 vCPUs (AMD EPYC), summing to 11 min.", "HSE06 single point with band energies (20 atoms, 18 k-points, bands at 5 k-points, spin-polarised): 1.8 min on 16 vCPUs (AMD EPYC).", "HSE06 single point, 3 runs (40 atoms, spin-polarised, cell with vacuum): from 26 min to 55 min (both of those: 6 k-points) on 16 vCPUs (AMD EPYC), summing to 2.1 h.", "Together these used 48 vCPU-hours.", "These runs were for 3 cuts of its faces together."]}}